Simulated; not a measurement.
{"guest": "N", "face": "IrSi(011)", "about": "N on the face and between the atoms under it. That bears on whether it gathers at the face of a growing film of IrSi, or is buried in it. The face was cut from the crystal with a = 5.56, b = 3.29, c = 6.27 Å, with Si outermost.", "coverage": "4 N atoms in the cell, or 5.1 on each nm². One goes under the face while the others stay on their sites.", "method": "Plane-wave PAW DFT in VASP 6.6.1, with its usual datasets at 450 eV. rev-vdW-DF2 made the structures, from the proposals of the learned potential PET-MAD. RPBE, BEEF-vdW and r²SCAN+rVV10 are single points on those, with all lengths scaled to each one's own lattice. The face is an ideal one, in a small cell with no other defect, and energies are electronic unless they say otherwise. The slab is Ir32Si32, 10.3 Å thick with its lowest 20 atoms held, in a cell of 0.79 nm² by 24.1 Å. Its k-mesh is 3×3 for structures and 4×4 shifted for energies, which are extrapolated from a Gaussian smearing of 0.2 eV, and have a dipole correction. The slab's runs have no spin, and each state was tested for a magnet from one start in rev-vdW-DF2. Against rev-vdW-DF2's, lengths are +0.6% in RPBE, +0.3% in BEEF-vdW, -0.5% in r²SCAN+rVV10. A depth is measured from the surface that a ball of radius 4 Å traces as it rolls over the film's nuclei. An atom is on the face where that is negative, shallow down to 2.15 Å, and deep from there to 4.3 Å.", "search": "PET-MAD relaxed 64 layers on the lone atom's sites, and DFT 1 of them. The layer is the lowest whose atoms all stay apart and on the face. It was then lowered by 1 move of a single atom to a better site on the face. The atom that goes under is PET-MAD's most weakly bound, among those whose removal moves no other by over 0.9 Å, if there are any. PET-MAD relaxed 480 starts of that atom, on the face and under it, and found 153 minima that leave the other atoms on their sites. DFT relaxed the lowest few of each zone. A zone's state is the lowest that ended there. Any structure in which whole planes of the film had slid was set aside, even if lower, since these values are for the unfaulted film. PET-MAD then tried 96 bands between near minima, and 48 pushes of the atom. A top is the highest saddle that DFT converged on the lowest route that was found between two states, and was followed down on both sides. A route may begin at any site on the face whose depth is less than −0.8 Å, since moves along the face are taken to be easier. A lower state or route may exist, and a hop this near the face needn't have the bulk's barrier. Last, as a test, each buried state with a film atom over 0.6 Å off its clean site was shaken at random, by about 0.08 Å an atom, and relaxed again. One such shake can miss an unstable state.", "known_errors": ["Our check against measurements, mostly quoted ones, had only lone atoms in pure metals, with no halogen and only two on a lattice site. It added the interstitials' zero-point energies. For the deepest H's energy against the enthalpy of solution in the bulk, in 14 cases (H), rev-vdW-DF2 was off by a mean 0.11 eV (24% of their mean size), and by 21% in the changes between them, which met our mark. The first figure is 42% in RPBE, 52% in BEEF-vdW and 23% in r²SCAN+rVV10. For the face's state against the deepest, beside the enthalpy of segregation, in 15 cases (C, S, Si and H), rev-vdW-DF2 was off by a mean 0.29 eV (23% of their mean size), and by 56% in the changes between them, which missed our mark. The first figure is 25% in RPBE, 25% in BEEF-vdW and 30% in r²SCAN+rVV10. Those on a lattice site were off by 0.70 eV (50%) and 0.75 eV (79%), against measurements that we had marked beforehand as weak.", "For the barriers against measured ones, most of which are of diffusion in the bulk and were set beside the inner hop's, in 15 cases (C, H, N and O), rev-vdW-DF2 was off by a mean 0.24 eV (18% of their mean size), and by 34% in the changes between them, which missed our mark. The first figure is 17% in RPBE, 19% in BEEF-vdW and 19% in r²SCAN+rVV10.", "In random samples, the differences between a case's states and tops moved by a mean 0.01 eV (1% of their mean size) and at most 0.10 eV, in 174 cases, with two more k-points each way in rev-vdW-DF2. Lone atoms' formation energies then moved by a mean 0.01 eV (1% of their mean size) and at most 0.14 eV, in 171 cases. The Bader charges' grid wasn't tested.", "Our DFT code, a second code with its own datasets, differed on the energies between states and tops by a mean 0.02 eV (1% of their mean size) and at most 0.14 eV, in 122 cases, and in r²SCAN+rVV10 by a mean 0.02 eV (1% of their mean size) and at most 0.15 eV, in 122 cases. It didn't repeat the formation energies.", "On lattice sites, a larger slab moved those differences in rev-vdW-DF2 by a mean 0.11 eV (13% of their mean size) and at most 0.53 eV, in 18 cases, and the formation energies by a mean 0.09 eV (5% of their mean size) and at most 0.59 eV, in 20 cases.", "Between the atoms, a larger slab moved those differences in rev-vdW-DF2 by a mean 0.08 eV (4% of their mean size) and at most 0.37 eV, in 9 cases, and the formation energies by a mean 0.05 eV (4% of their mean size) and at most 0.20 eV, in 9 cases.", "With three times the starts, on the same potential, 1 of 119 states and 1 of 15 tops were new or over 0.05 eV lower."], "states": {"on the face": {"in_rev-vdW-DF2": {"height_over_the_clean_face's_outermost_atoms_Å": 0.76, "nearest_neighbours_Å": {"Si": [1.75], "Ir": [2.07, 2.1]}, "nearest_other_guest_Å": 4.0, "bader_charge_e": -1.26, "largest_move_of_a_film_atom_Å": 1.38, "strain_energy_of_the_film_without_its_guests_on_the_structures_mesh_eV": 4.04, "wavenumbers_cm-1": "424 462 619", "it_and_its_neighbours_Å": "N 0.00 0.00 0.76; Si 1.25 1.17 0.45; Ir -1.19 0.61 -0.82; Ir 0.94 -1.27 -0.62; N 3.83 -1.35 0.43; N -1.46 3.72 0.58; N 2.89 -3.77 -0.19"}}, "shallow": {"energy_over_that_on_the_face_eV": {"rev-vdW-DF2": 1.02, "RPBE": 1.13, "BEEF-vdW": 1.18, "r²SCAN+rVV10": 1.09, "range": "0.16 eV, 14% of their mean size", "signs": "agree"}, "in_rev-vdW-DF2": {"depth_Å": 1.95, "height_over_the_clean_face's_outermost_atoms_Å": -2.54, "nearest_neighbours_Å": {"Si": [1.72], "Ir": [1.98, 2.06, 2.06]}, "nearest_other_guest_Å": 2.78, "bader_charge_e": -1.27, "largest_move_of_a_film_atom_Å": 1.21, "strain_energy_of_the_film_without_its_guests_on_the_structures_mesh_eV": 5.66, "wavenumbers_cm-1": "499 629 741"}}, "deep": {"energy_over_that_on_the_face_eV": {"rev-vdW-DF2": 0.77, "RPBE": 0.89, "BEEF-vdW": 1.0, "r²SCAN+rVV10": 0.85, "range": "0.23 eV, 26% of their mean size", "signs": "agree"}, "in_rev-vdW-DF2": {"depth_Å": 3.64, "height_over_the_clean_face's_outermost_atoms_Å": -4.49, "nearest_neighbours_Å": {"Si": [1.73], "Ir": [2.06, 2.06, 2.07]}, "nearest_other_guest_Å": 6.38, "bader_charge_e": -1.31, "largest_move_of_a_film_atom_Å": 1.33, "strain_energy_of_the_film_without_its_guests_on_the_structures_mesh_eV": 4.95, "wavenumbers_cm-1": "488 601 722", "it_and_its_neighbours_Å": "N 0.00 0.00 -4.49; Si -1.08 -1.35 -4.49; Ir -1.07 1.50 -3.58; Ir 1.47 -0.52 -3.14; Ir -0.02 0.64 -6.46; N -3.63 -1.31 0.63; N 0.01 3.61 0.76; N 2.23 4.98 0.05"}}}, "barriers": {"rates": "By transition-state theory for one atom, at kT/h over the highest in free energy of the top and the two states, with no tunnelling or count of equivalent paths. Only that atom vibrates, harmonically and as in rev-vdW-DF2, with modes under 50 cm⁻¹ raised to that. At a top it has the two modes across its own motion.", "°C": [200, 300, 400], "from the face to the shallow state": {"route": "PET-MAD's route has 5 saddles, of which DFT tried the highest 1. DFT tried the tops of 2 routes.", "inward": {"barrier_eV": {"rev-vdW-DF2": 2.37, "RPBE": 2.52, "BEEF-vdW": 2.56, "r²SCAN+rVV10": 2.65, "range": "0.28 eV, 11% of their mean size"}, "rev-vdW-DF2_zero_point_change_to_the_top_eV": -0.01, "rev-vdW-DF2_prefactor_at_300_°C_per_s": "6.9e+12", "log10_rate_constant_per_s": {"rev-vdW-DF2": [-12.2, -7.8, -4.8], "RPBE": [-13.9, -9.2, -5.9], "BEEF-vdW": [-14.3, -9.5, -6.2], "r²SCAN+rVV10": [-15.2, -10.3, -6.8], "range": [3.0, 2.5, 2.0]}}, "outward": {"barrier_eV": {"rev-vdW-DF2": 1.35, "RPBE": 1.39, "BEEF-vdW": 1.38, "r²SCAN+rVV10": 1.56, "range": "0.21 eV, 15% of their mean size"}, "rev-vdW-DF2_zero_point_change_to_the_top_eV": -0.04, "rev-vdW-DF2_prefactor_at_300_°C_per_s": "9.3e+12", "log10_rate_constant_per_s": {"rev-vdW-DF2": [-1.0, 1.5, 3.2], "RPBE": [-1.5, 1.1, 2.9], "BEEF-vdW": [-1.4, 1.2, 3.0], "r²SCAN+rVV10": [-3.2, -0.4, 1.6], "range": [2.2, 1.9, 1.6]}}, "top_in_rev-vdW-DF2": {"depth_Å": 1.36, "height_over_the_clean_face's_outermost_atoms_Å": -1.54, "nearest_neighbours_Å": {"Si": [1.75, 1.93], "Ir": [1.99]}, "nearest_other_guest_Å": 2.43, "bader_charge_e": -1.45, "largest_move_of_a_film_atom_Å": 1.38, "strain_energy_of_the_film_without_its_guests_on_the_structures_mesh_eV": 5.4, "wavenumbers_cm-1": "507 757", "it_and_its_neighbours_Å": "N 0.00 0.00 -1.54; Si 1.17 0.43 -2.77; Si -1.88 -0.43 -1.60; Ir 0.51 -1.62 -0.50; N -0.33 1.44 0.77; N -3.57 -2.48 0.65; N -1.32 -1.15 0.14"}, "minima_on_its_two_sides_in_rev-vdW-DF2": {"outer": {"is": "shallow", "depth_Å": 0.94, "eV_against_the_top_on_the_structures_mesh": -1.24}, "inner": {"is": "with a further guest on another site", "depth_Å": 1.88, "eV_against_the_top_on_the_structures_mesh": -1.21}}}, "from the shallow state to the deep state": {"route": "PET-MAD's route has 11 saddles, of which DFT tried the highest 4. DFT tried the tops of 2 routes.", "inward": {"barrier_eV": {"rev-vdW-DF2": 1.56, "RPBE": 1.6, "BEEF-vdW": 1.66, "r²SCAN+rVV10": 1.86, "range": "0.30 eV, 18% of their mean size"}, "rev-vdW-DF2_zero_point_change_to_the_top_eV": -0.05, "rev-vdW-DF2_prefactor_at_300_°C_per_s": "1.1e+13", "log10_rate_constant_per_s": {"rev-vdW-DF2": [-3.1, -0.2, 1.8], "RPBE": [-3.5, -0.6, 1.5], "BEEF-vdW": [-4.2, -1.2, 1.0], "r²SCAN+rVV10": [-6.3, -2.9, -0.5], "range": [3.2, 2.7, 2.3]}}, "outward": {"barrier_eV": {"rev-vdW-DF2": 1.81, "RPBE": 1.84, "BEEF-vdW": 1.84, "r²SCAN+rVV10": 2.1, "range": "0.29 eV, 15% of their mean size"}, "rev-vdW-DF2_zero_point_change_to_the_top_eV": -0.05, "rev-vdW-DF2_prefactor_at_300_°C_per_s": "1.0e+13", "log10_rate_constant_per_s": {"rev-vdW-DF2": [-5.8, -2.5, -0.2], "RPBE": [-6.2, -2.8, -0.4], "BEEF-vdW": [-6.2, -2.8, -0.4], "r²SCAN+rVV10": [-9.0, -5.1, -2.4], "range": [3.2, 2.6, 2.2]}}, "top_in_rev-vdW-DF2": {"depth_Å": 4.02, "height_over_the_clean_face's_outermost_atoms_Å": -4.13, "nearest_neighbours_Å": {"Si": [1.85, 1.96], "Ir": [1.96, 2.14]}, "nearest_other_guest_Å": 4.77, "bader_charge_e": -1.47, "largest_move_of_a_film_atom_Å": 1.31, "strain_energy_of_the_film_without_its_guests_on_the_structures_mesh_eV": 5.72, "wavenumbers_cm-1": "475 601", "it_and_its_neighbours_Å": "N 0.00 0.00 -4.13; Si 1.05 0.28 -5.63; Si -1.83 -0.64 -4.44; Ir 0.70 -1.60 -3.23; Ir 1.61 1.17 -3.36; N 1.17 0.34 0.75; N -2.14 -3.48 0.71; N 0.13 -2.12 0.14"}, "minima_on_its_two_sides_in_rev-vdW-DF2": {"outer": {"is": "deep", "depth_Å": 3.33, "eV_against_the_top_on_the_structures_mesh": -0.88}, "inner": {"is": "below the deep zone", "depth_Å": 5.04, "eV_against_the_top_on_the_structures_mesh": -1.49}}}}, "doubts": ["Some of these results are doubtful; see the notes after them."], "notes_on_the_results": {"doubts": ["The layer has rebuilt the face, with one of the film's atoms 1.4 Å off its clean site. The film's sites are counted from that form, and other such forms may be lower.", "The state on the face isn't the lowest that was found.", "The shallow state has a whole plane of the film shifted sideways by 0.3 Å, so its energy may depend on the slab's size.", "The shallow state isn't the lowest that was found. A structure with a further guest on another site lies 0.69 eV lower, in rev-vdW-DF2 on the structures' mesh, and such structures weren't sought for themselves.", "The deep state has a whole plane of the film shifted sideways by 0.4 Å, so its energy may depend on the slab's size.", "The top before the shallow state has a whole plane of the film shifted sideways by 0.4 Å, so its energy may depend on the slab's size.", "The top before the deep state has a whole plane of the film shifted sideways by 0.5 Å, so its energy may depend on the slab's size."]}, "run_times": ["rev-vdW-DF2 single points on a crystal at several volumes in VASP (8 atoms): 931 s on 16 vCPUs (AMD EPYC).", "RPBE single points on a crystal at several volumes in VASP (8 atoms): 225 s on 16 vCPUs (AMD EPYC).", "BEEF-vdW single points on a crystal at several volumes in VASP (8 atoms): 875 s on 16 vCPUs (AMD EPYC).", "r²SCAN+rVV10 single points on a crystal at several volumes in VASP (8 atoms): 589 s on 16 vCPUs (AMD EPYC).", "a search with the learned potential PET-MAD, 11 runs (64 to 68 atoms): 21 to 4,472 s each on 16 vCPUs (AMD EPYC, Intel Xeon).", "rev-vdW-DF2 relaxation of a slab in VASP, with the learned potential PET-MAD choosing the steps, 27 runs (64 to 68 atoms): 393 to 2,893 s each on 16 vCPUs (AMD EPYC, Intel Xeon).", "rev-vdW-DF2 single point on a slab in VASP, with Bader's charges by critic2, 8 runs (64 to 68 atoms): 432 to 681 s each on 16 vCPUs (AMD EPYC, Intel Xeon).", "RPBE, BEEF-vdW and r²SCAN+rVV10 single points on a slab in VASP, 6 runs (64 to 68 atoms): 1,729 to 2,919 s each on 16 vCPUs (AMD EPYC, Intel Xeon).", "rev-vdW-DF2 test for spin in VASP (64 atoms): 1,241 s on 16 vCPUs (AMD EPYC).", "rev-vdW-DF2 test for spin, force constants of a guest, and single point without it in VASP, 5 runs (68 atoms): 1,812 to 6,083 s each on 16 vCPUs (AMD EPYC, Intel Xeon).", "rev-vdW-DF2 search for a saddle in VASP, with the learned potential PET-MAD choosing the steps, 9 runs (68 atoms): 1,277 to 4,012 s each on 16 vCPUs (AMD EPYC, Intel Xeon).", "rev-vdW-DF2 relaxations from a saddle's two sides in VASP, with the learned potential PET-MAD choosing the steps, 4 runs (68 atoms): 3,530 to 5,408 s each on 16 vCPUs (AMD EPYC, Intel Xeon).", "rev-vdW-DF2 band between two minima in VASP, with the learned potential PET-MAD choosing the steps, 2 runs (68 atoms): 6,871 to 13,626 s each on 32 vCPUs (AMD EPYC).", "rev-vdW-DF2 relaxation of a molecule, and its single points in four functionals, in VASP, 2 runs (2 to 4 atoms): 132 to 197 s each on 16 vCPUs (AMD EPYC, Intel Xeon)."]}